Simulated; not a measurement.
{"formula": "V2CoNi6", "space_group": "Fmmm", "property": "relaxed structure and formation energy", "method": {"name": "r²SCAN", "program": "dft", "known_error": "On magnetic metals in our tests, it missed measured formation enthalpies by 0.08 eV per atom and volumes by 2% on average. Its competing phases and elements may have used any of our builds. Put on one zero, their energies agreed within 0.13 meV per atom in nine of ten, but about one magnetic run in fifty ended in another state."}, "notes": ["A learned potential took the relaxation's first steps, and DFT finished it. No distortion of lower symmetry was looked for, except any that an order of spins or orbitals brings, so the crystal may be unstable against one.", "The hull is built from a list of measured and predicted phases of these elements, in the same method. Most of those were relaxed by a learned potential and then loosely by DFT, which in a few left the potential's cell as it was.", "In our tests the cohesive energies of 22 transition metals missed by 0.4 eV per atom on average, and a compound carries its elements' errors in proportion.", "The states at the Fermi level are averaged over about 0.1 eV.", "A label such as Ni1 counts that element's sites, in the structure's order.", "The formation energy is relative to bcc V, ferromagnetic fcc Co (lower in r²SCAN than its usual form) and ferromagnetic fcc Ni.", "Our list of phases has no other structure of this formula, so none was compared.", "r²SCAN puts the magnetic metals Cr, Fe and Co too low in energy beside many of their compounds, so one that has been made can seem unstable, most of all where that element is among its competing phases. In our tests, the formation energies of CoSb, Co₂P, Zr₂Co, HfCo₂, FeGe, FeSi and Cr₃Si lay about 0.1 to 0.2 eV per atom above measured ones, but those of Pt's alloys with Cr or Fe (CrPt₃, FePt, FePt₃ and Fe₃Pt) lay about as far below.", "r²SCAN can give a metal moments that are too large, or that the real one lacks, and can choose the wrong order."], "values": {"formation_energy_eV_per_atom": -0.095, "energy_above_hull_meV_per_atom": 104, "cohesive_energy_eV_per_atom": 4.76, "band_gap_eV": 0.0, "states_at_fermi_level_per_eV_per_atom": 0.75, "unenhanced_sommerfeld_coefficient_mJ_per_K2_per_mol_of_atoms": 1.77, "density_g_per_cm3": 8.65, "volume_Å3_per_atom": 10.94, "magnetic_order": "antiferromagnetic", "kind_of_order_is_decided_in_this_method": true, "net_moment_μB_per_formula_unit": 0.0, "dimensions_of_bonding": 3, "is_polar": false, "nearest_neighbours_Å": {"V–Co": 2.43, "V–Ni": 2.43}, "neighbours": {"V": "2 Co at 2.43 Å, 8 Ni (2 at 2.43, 4 at 2.47 and 2 at 2.54 Å) and 2 V at 2.67 Å [cuboctahedron]", "Co": "4 V at 2.43 Å and 8 Ni (4 at 2.49 and 4 at 2.50 Å) [cuboctahedron]", "Ni1": "2 V at 2.43 Å, 8 Ni (2 at 2.44, 2 at 2.50 and 4 at 2.52 Å) and 2 Co at 2.50 Å [cuboctahedron]", "Ni2": "3 V (2 at 2.47 and 1 at 2.54 Å), 8 Ni at 2.48 to 2.52 Å and 1 Co at 2.49 Å [cuboctahedron]"}, "shortest_distances_of_other_pairs_Å": {"Co–Co": 3.53}, "lowest_mixture_of_other_formulas": [{"formula": "VNi3", "space_group": "I4/mmm", "share_of_atoms": 0.889, "formation_energy_eV_per_atom": -0.223, "structure_is_from": "the Materials Project"}, {"formula": "Co", "share_of_atoms": 0.111}], "energy_above_that_mixture_meV_per_atom": 104}, "structure": {"cell": {"a": 3.527, "b": 10.446, "c": 10.692}, "sites": [["V", "8i", 0, 0, 0.3439], ["Co", "4a", 0, 0, 0], ["Ni", "8h", 0, 0.3308, 0], ["Ni", "16m", 0, 0.1644, 0.1686]], "relaxed_in": "r²SCAN", "before_relaxation": {"source": "a calculated one from the Alexandria database", "space_group": "Fmmm", "cell": {"a": 3.562, "b": 10.567, "c": 10.747}, "sites": [["V", "8i", 0, 0, 0.3465], ["Co", "4a", 0, 0, 0], ["Ni", "8h", 0, 0.3306, 0], ["Ni", "16m", 0, 0.1626, 0.1688]]}}, "run_times": {"relaxation_and_ground_state": ["The learned potential PET-OMat, first guess at the structure, which DFT may not use (9 atoms): 9 s on 4 vCPUs (AMD EPYC).", "r²SCAN single point, 2 runs (9 atoms): 7 s (81 k-points, spin-polarised) and 15 s (648 k-points, light settings) on 4 vCPUs (AMD EPYC).", "r²SCAN single point, 18 runs (spin-polarised): from 10 s (9 atoms, 648 k-points, light settings) to 2.5 min (36 atoms, 160 k-points, light settings) on 16 vCPUs, summing to 8.6 min.", "r²SCAN relaxation, 3 runs (spin-polarised): from 18 s (9 atoms, 375 k-points, 5 steps) to 27 s (18 atoms, 192 k-points, 6 steps) on 16 vCPUs (AMD EPYC), summing to 70 s.", "r²SCAN single point with band energies (18 atoms, 450 k-points, bands at 240 k-points, spin-polarised): 51 s on 16 vCPUs (AMD EPYC).", "Together these used 2.9 vCPU-hours."]}}